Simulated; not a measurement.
{"material": "amorphous Ga₂₅As₂₄Ge₂₀Se₃₁", "family": "selector and phase-change alloys", "design": {"base": "Se", "second": "Ge", "second_percent": 20, "third": "Ga", "third_percent": 25, "fourth": "As", "fourth_percent": 24}, "nominal_atomic_percent": {"As": 24.0, "Ga": 25.0, "Ge": 20.0, "Se": 31.0}, "method": "One cell of this glass, which learned potentials quenched from the melt and DFT then relaxed. One cell's values scatter about the glass's. The melts were cooled under a load, which was chosen to bring six trial glasses near their measured densities. So fast a quench leaves more disorder than a real glass has, and the composition may really crystallise or unmix. VASP then calculated the cells in r²SCAN+rVV10 at one k-point, without spin. A cell counts as relaxed if no force is over 0.15 eV/Å. A learned potential proposes how the ions follow a strain or a field, and directions in which it slides are pinned. That can leave one cell's modulus a fifth too high. The moduli are Voigt's averages, an upper bound. Neighbours are counted within 0.4 Å of the sum of their covalent radii but not across four-membered rings, and their means are over the atoms. The mean bond length averages each kind of bond's median. The formation energy is from the elements' crystals and molecules, whose runs had their own cutoff and k-meshes, with no correction. The electrons' responses are plain r²SCAN's. The spectrum is of independent electrons on a finer mesh, with the empty bands raised by HSE06's shift. Tauc's line is fitted where α is 100,000 to 400,000 per cm. The index is at 1550 nm, from that spectrum alone. The index leaves out the defects' absorption, below the Tauc gap or under 0.25 eV in r²SCAN. A nearly gapless cell's index can be a fifth from the others'.", "check_against_measurements": {"summary": "Against measurements on chalcogenide films and glasses, this method's mean error, and its root-mean-square error in a change, were: density 3% low and 4% (32 cases, and 1 with no value); Young's modulus 14% low and 20% (32 cases); index 7% high and 11% (18 cases); dielectric constant κ 4% high and 24% (8 cases, and 2 with no value); Tauc gap 22% low and 29% (27 cases). Over amorphous materials of all sorts, they were 1% high and 2% for 50 bond lengths, and 1% high and 13% for 53 coordination numbers. Between like materials the Tauc gap did no better than predicting no change. There were too few cases to judge dielectric constant κ. No formation energy or thermal conductivity was compared.", "properties": {"density": {"bar": "met", "least_change_taken_as_resolved": "10%"}, "Young's modulus": {"bar": "missed, with an error in a change of 20%, against a bar of 13% and 44% for predicting no change", "least_change_taken_as_resolved": "22%"}, "refractive index": {"bar": "missed, with an error in a change of 11%, against a bar of 3.5% and 22% for predicting no change", "least_change_taken_as_resolved": "13%"}, "mean bond length": {"bar": "missed, with an error in a change of 2.7% among films, against a bar of 2% and 22% for predicting no change", "least_change_taken_as_resolved": "4%"}, "mean coordination number": {"bar": "missed, with an error in a change of 13% (15% among films), against a bar of 10% and 69% for predicting no change", "least_change_taken_as_resolved": "17%"}}, "failed": {"Tauc gap, between like materials": "an error in a change of 29%, against a bar of 9% and 24% for predicting no change"}}, "atoms_in_the_cell": {"As": 24, "Ga": 26, "Ge": 20, "Se": 31}, "density_g_per_cm3": 5.035, "youngs_modulus_gpa": 53.495, "mean_coordination": 3.386, "mean_bond_length_angstrom": 2.483, "formation_energy_ev_per_atom": -0.254, "static_dielectric_constant": 19.608, "refractive_index": 3.855, "tauc_gap_ev": 0.873, "bulk_modulus_gpa": 37.012, "shear_modulus_gpa": 21.243, "electronic_dielectric_constant": 12.528, "hse06_gap_between_levels_at_gamma_ev": 0.993, "failures": [], "structure_from_the_learned_potential": {"cubic_cell_side_angstrom": 13.593, "positions_angstrom": {"As": [[8.805, 12.038, 4.235], [13.017, 11.72, 11.789], [13.129, 11.001, 4.467], [2.998, 0.044, 3.563], [4.873, 3.664, 12.151], [1.246, 10.823, 0.889], [2.88, 6.181, 3.515], [5.31, 11.493, 6.368], [3.945, 7.119, 9.036], [7.683, 11.993, 8.885], [0.885, 9.549, 2.957], [1.029, 0.124, 12.641], [3.107, 9.623, 4.032], [9.273, 10.373, 11.956], [8.222, 1.778, 6.221], [3.291, 8.345, 7.052], [3.501, 13.449, 13.0], [4.657, 10.298, 2.27], [11.311, 1.236, 10.535], [0.546, 0.367, 3.494], [6.313, 12.415, 4.267], [6.569, 11.729, 11.102], [2.27, 3.155, 1.25], [0.979, 11.119, 6.511]], "Ga": [[7.424, 3.734, 1.183], [8.213, 3.915, 5.076], [12.299, 7.474, 12.541], [3.538, 8.913, 10.62], [2.135, 6.564, 5.81], [0.094, 1.773, 10.944], [10.728, 2.417, 3.041], [4.853, 2.671, 3.997], [10.684, 9.06, 8.706], [0.565, 1.198, 1.198], [2.276, 6.962, 1.124], [9.002, 7.584, 5.235], [9.088, 7.948, 11.553], [0.202, 4.206, 0.385], [5.344, 6.215, 3.622], [7.047, 4.624, 11.518], [12.039, 8.878, 4.968], [11.846, 5.105, 6.085], [8.978, 11.672, 1.782], [4.286, 12.657, 10.73], [0.769, 10.157, 10.582], [0.768, 2.817, 7.075], [11.263, 0.131, 13.052], [5.284, 1.506, 13.247], [9.86, 8.648, 1.548], [6.321, 6.748, 9.204]], "Ge": [[7.197, 0.329, 12.166], [9.82, 11.081, 9.7], [5.146, 1.038, 9.39], [3.054, 11.746, 5.237], [0.748, 2.544, 4.638], [11.575, 9.94, 12.691], [9.745, 0.683, 4.646], [3.154, 9.211, 0.642], [4.444, 3.452, 9.724], [2.46, 5.099, 9.354], [3.187, 12.159, 1.575], [11.779, 12.561, 9.835], [13.201, 6.796, 10.226], [13.306, 12.94, 7.804], [5.551, 9.005, 6.291], [6.05, 1.034, 5.34], [10.576, 2.187, 8.218], [7.697, 0.76, 9.711], [3.635, 4.989, 0.204], [2.667, 3.701, 3.552]], "Se": [[13.473, 6.52, 1.053], [9.446, 5.527, 6.478], [2.85, 11.044, 9.526], [6.11, 1.87, 1.932], [8.682, 3.505, 12.764], [10.163, 6.936, 9.649], [11.622, 0.659, 6.431], [12.441, 3.962, 4.016], [5.92, 4.61, 5.286], [6.759, 4.337, 9.055], [13.287, 7.058, 6.127], [10.709, 7.411, 3.459], [4.401, 0.933, 7.091], [13.162, 9.026, 8.825], [5.881, 5.689, 1.29], [7.249, 8.482, 7.914], [2.647, 4.438, 6.955], [10.059, 6.839, 13.528], [1.501, 8.1, 11.677], [7.757, 9.671, 1.307], [10.106, 9.43, 6.347], [12.478, 3.975, 8.103], [9.11, 4.29, 2.837], [0.391, 4.071, 11.617], [8.826, 0.105, 0.396], [6.754, 8.171, 4.257], [11.975, 2.451, 0.881], [1.297, 1.108, 8.749], [11.321, 10.653, 1.457], [4.777, 9.542, 12.528], [6.804, 7.029, 11.588]]}}, "structure_relaxed_by_dft": {"cubic_cell_side_angstrom": 13.531, "positions_angstrom": {"As": [[8.642, 11.947, 4.077], [13.112, 11.855, 11.699], [12.965, 10.98, 4.403], [2.954, 0.04, 3.521], [4.854, 3.61, 12.014], [1.263, 10.718, 0.861], [2.831, 6.147, 3.52], [5.247, 11.442, 6.337], [3.891, 7.027, 9.017], [7.746, 12.001, 8.81], [0.809, 9.516, 2.938], [0.909, 0.254, 12.632], [3.008, 9.602, 4.056], [9.413, 10.382, 11.871], [8.092, 1.791, 6.093], [3.273, 8.339, 7.082], [3.462, 13.378, 12.884], [4.61, 10.198, 2.342], [11.292, 1.35, 10.472], [0.501, 0.315, 3.605], [6.179, 12.327, 4.193], [6.649, 11.42, 10.982], [2.169, 3.029, 1.225], [0.832, 11.217, 6.468]], "Ga": [[7.415, 3.635, 1.186], [8.138, 3.965, 5.035], [12.389, 7.494, 12.546], [3.643, 8.893, 10.571], [2.122, 6.554, 5.865], [0.118, 2.024, 10.92], [10.733, 2.395, 3.209], [4.842, 2.632, 3.902], [10.701, 9.135, 8.611], [0.361, 1.121, 1.339], [2.305, 6.858, 1.126], [8.963, 7.512, 5.219], [9.17, 7.955, 11.465], [0.115, 4.236, 0.552], [5.295, 6.161, 3.618], [7.023, 4.68, 11.482], [11.958, 8.819, 4.951], [11.872, 5.013, 6.19], [8.899, 11.6, 1.641], [4.444, 12.532, 10.694], [0.953, 10.241, 10.521], [0.431, 2.099, 7.32], [11.292, 0.333, 12.776], [5.383, 1.406, 13.047], [9.83, 8.594, 1.511], [6.303, 6.75, 9.125]], "Ge": [[7.275, 0.151, 11.889], [9.936, 11.18, 9.621], [5.269, 1.035, 9.345], [2.952, 11.745, 5.231], [0.857, 2.468, 4.842], [11.705, 9.988, 12.696], [9.615, 0.599, 4.627], [3.151, 9.096, 0.635], [4.485, 3.405, 9.535], [2.384, 4.879, 9.21], [3.204, 12.077, 1.527], [11.923, 12.686, 9.628], [13.04, 6.861, 10.156], [13.101, 13.255, 7.4], [5.509, 8.958, 6.239], [5.935, 0.994, 5.303], [9.873, 2.005, 8.254], [7.816, 0.86, 9.51], [3.578, 4.851, 0.171], [2.658, 3.64, 3.537]], "Se": [[13.42, 6.568, 1.166], [9.422, 5.476, 6.484], [2.988, 11.023, 9.384], [6.129, 1.724, 1.878], [8.651, 3.494, 12.688], [10.241, 6.959, 9.532], [10.688, 13.364, 6.746], [12.49, 3.898, 4.113], [5.846, 4.581, 5.306], [6.873, 4.354, 9.021], [13.198, 7.06, 6.186], [10.655, 7.344, 3.43], [4.334, 0.871, 7.087], [13.177, 9.124, 8.802], [5.8, 5.543, 1.283], [7.177, 8.579, 7.908], [2.574, 4.438, 6.788], [10.115, 6.804, 13.428], [1.565, 8.154, 11.609], [7.72, 9.58, 1.137], [9.992, 9.432, 6.263], [12.412, 3.778, 8.121], [9.106, 4.243, 2.836], [0.195, 4.285, 11.732], [8.954, 0.05, 0.165], [6.744, 8.11, 4.194], [11.812, 2.455, 0.981], [1.819, 1.639, 9.27], [11.252, 10.66, 1.511], [4.789, 9.577, 12.542], [6.851, 7.095, 11.516]]}}, "run_times": ["melt and quench on a learned NEP in LAMMPS, and an anneal on PET-MAD-S 1.6, 6 runs (99 to 101 atoms): 1,168 to 1,708 s each on 4 vCPUs (AMD EPYC).", "r²SCAN+rVV10 relaxation in VASP, 6 runs (99 to 101 atoms): 306 to 936 s each on 16 vCPUs (AMD EPYC, Intel Xeon).", "r²SCAN response to a field in VASP, with no result: 5,063 s on 16 vCPUs (AMD EPYC).", "r²SCAN+rVV10 elastic constants in VASP, 6 runs (99 to 101 atoms): 746 to 939 s each on 16 vCPUs (AMD EPYC).", "HSE06 levels in VASP, 4 runs (99 to 101 atoms): 155 to 285 s each on 16 vCPUs (AMD EPYC).", "r²SCAN optical spectrum in VASP, 4 runs (99 to 101 atoms): 325 to 504 s each on 16 vCPUs (AMD EPYC).", "r²SCAN response to a field in VASP, 3 runs (99 to 101 atoms): 1,514 to 2,181 s each on 16 vCPUs (AMD EPYC).", "r²SCAN+rVV10 force constants in VASP, 3 runs (99 to 101 atoms): 582 to 808 s each on 16 vCPUs (AMD EPYC)."]}